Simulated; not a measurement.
{"material": "amorphous SiO₂/largely crystalline HfO₂ with an oxide layer of 50% Ce and 50% Gd", "family": "dipole layers between amorphous silica and largely crystalline hafnia", "design": {"dopant": "Ce", "codopant": "Gd", "share": 50}, "added_cations_1e14_per_cm2": {"Ce": 3.63, "Gd": 3.63}, "method": "Learned potentials made this structure. NEP89 quenched the two films, and PET-MAD relaxed them, and then, with every mass set to 25 u, melted the middle of the stack at 5000 K, held it at 3200 K for 4.5 ps, cooled it to 1400 K in 9 ps and then to 100 K, and relaxed it. r²SCAN in VASP at 420 eV (PAW, Γ point, dipole correction) then relaxed it for up to 12 steps, towards 0.12 eV/Å. Atoms tagged 0 stayed where the potentials put them, and those tagged 2 moved as one body. A threshold shift is the vacuum step of a blank, which is the same stack with a layer of HfO₂, less this stack's. The learned potential is poor for open 4f shells, so it melted Y in place of Gd, and only the DFT relaxation tells the two apart. There Gd is trivalent, with its 4f electrons held in the core, so their levels are left out of the gap. Our DFT code has no PAW file of Eu, Gd or Yb with 4f in the core, so VASP calculated these cells. The undoped ones are our DFT code's.", "check_against_measurements": "This method missed its check: for six elements, differences between mean shifts were 0.32 V off, where 0.25 was allowed and predicting no change gives 0.44. That supports a large change's direction, and not its size. The other quantities are unchecked. No measured shift was compared for Ce. Measured with Gd alone, in other stacks: about −0.35 V from a cap of unknown dose, though +0.11 V without the gate's silicon overlayer (Caraveo-Frescas et al., Applied Physics Letters, 2012).", "limits": "There is no silicon channel, gate metal or fixed charge, and the layer was put at the interface by hand. The potentials have no explicit long-range electrostatics. PET-MAD's energies favour large dipoles more than r²SCAN's do, so it probably exaggerates differences between layers. The slab's free faces can set its gap. The melt's height is fixed by an assumed volume for each oxide, which the added thickness mostly repeats.", "note": "This is one small glass. Its step scatters from glass to glass by 0.6 to 1.2 V, depending on the layer, so only the mean of many is a prediction. A state's shares are of its weight inside VASP's PAW spheres, and another division would give other shares.", "zero_of_the_shifts": "The blank only adds HfO₂ to HfO₂, which should shift nothing, yet its vacuum step lies 0.26 ± 0.05 V from that of the stack with no layer, for an unknown cause. So the zero of these shifts is unsure by about that much, and those from the blank were mostly more negative than the measured ones.", "threshold_shift_of_all_cells_V": {"mean": -0.372, "standard_error": 0.061, "cells": 125, "mean_from_the_stack_with_no_layer": -0.116}, "r2SCAN": {"vacuum_step_hafnia_less_silica_eV": -1.242, "slab_gap_eV": 1.568, "highest_filled_state_shares": {"Si": 0.0, "O": 0.83, "Hf": 0.03, "Gd": 0.04, "Ce": 0.1}, "lowest_empty_state_shares": {"Si": 0.0, "O": 0.02, "Hf": 0.0, "Gd": 0.0, "Ce": 0.98}, "threshold_shift_V": -0.374, "largest_force_left_eV_per_angstrom": 0.147, "dopants": {"Ce": {"effective_coordination_number": 4.59, "oxygen_bond_angstrom": 2.219, "share_of_its_oxygens_on_Si": 0.32, "share_of_its_oxygens_on_Hf": 0.68}, "Gd": {"effective_coordination_number": 5.4, "oxygen_bond_angstrom": 2.306, "share_of_its_oxygens_on_Si": 0.35, "share_of_its_oxygens_on_Hf": 0.59}}, "Si_O_Si_bridges": 42, "oxygens_on_one_Si": 13, "O_O_bonds": 0}, "structure_from_the_learned_potentials": {"cell_angstrom": [10.5, 10.5, 29.0], "elements": "Si O Si O O O O O O Si O O O O Si Si O Si O Si O O O O Si O Si Si O O Si O O Si Si Si O O O Si O Si O O O Si Si Si Si O O O O O O O O O O O Si Si O O Si O O Si O O O O Hf O O O O O O O O O O O Hf Hf Hf O Hf O O O O O Hf Hf O O Hf O Hf O O O Hf O O O O Hf Hf O O Hf O O O O Hf Hf O O Hf Hf O O Hf O O Hf O O O Hf Hf O O O Hf O Hf O Hf O O Gd O Ce Ce O O Gd Ce O O O O O O O Gd O O Gd O Ce", "tags": "1110101011001010111000011000011000001001101011011110011011100010000111001111212221121112122211122121222212112221222121112112111221111221122122221111111111111111111111", "positions_angstrom": [[6.384, 9.77, 10.69], [10.428, 0.928, 10.02], [2.479, 9.072, 11.415], [9.895, 1.526, 6.003], [7.733, 3.356, 19.848], [2.95, 8.216, 5.281], [3.716, 9.153, 12.458], [3.954, 6.67, 8.706], [10.071, 1.404, 12.605], [0.086, 0.342, 11.527], [7.539, 0.433, 5.235], [5.524, 9.154, 5.206], [1.391, 7.888, 11.737], [8.316, 4.594, 7.647], [3.907, 10.243, 13.689], [4.426, 3.384, 8.529], [1.989, 4.401, 12.127], [7.275, 4.23, 8.89], [1.778, 2.811, 10.16], [0.412, 2.685, 6.546], [1.203, 8.597, 7.192], [1.874, 0.763, 8.171], [1.94, 2.366, 6.13], [7.793, 5.287, 10.044], [8.905, 5.232, 11.253], [10.326, 4.081, 5.981], [7.068, 9.426, 5.676], [8.041, 10.284, 8.276], [0.317, 2.795, 8.175], [5.507, 8.69, 9.835], [1.067, 4.339, 18.854], [9.375, 7.399, 7.227], [2.1, 6.208, 6.775], [9.219, 7.242, 5.609], [4.06, 9.236, 5.936], [2.875, 1.327, 6.981], [7.826, 10.366, 16.326], [3.12, 4.274, 8.201], [8.546, 5.795, 5.284], [5.892, 2.393, 10.817], [6.842, 9.175, 12.095], [1.636, 7.568, 6.003], [9.417, 6.766, 11.554], [5.764, 4.244, 8.176], [7.142, 2.869, 9.846], [1.358, 4.345, 10.631], [8.265, 1.59, 6.112], [4.2, 8.282, 8.976], [10.372, 7.978, 11.124], [4.538, 2.974, 10.092], [7.719, 10.051, 9.801], [0.289, 7.352, 5.076], [3.415, 0.221, 5.937], [10.226, 4.346, 10.834], [2.978, 8.857, 9.884], [9.588, 9.929, 7.94], [5.838, 3.055, 12.291], [5.743, 0.766, 10.853], [9.774, 9.414, 11.672], [7.849, 1.303, 7.69], [10.303, 8.498, 7.99], [2.657, 5.803, 8.25], [1.644, 5.59, 9.561], [7.112, 9.356, 7.308], [8.732, 4.411, 6.103], [4.313, 8.902, 7.487], [8.168, 8.371, 5.075], [1.015, 1.763, 9.177], [1.673, 10.47, 11.589], [10.495, 8.044, 9.514], [4.19, 2.051, 7.626], [7.878, 3.098, 5.61], [0.755, 9.851, 18.742], [4.202, 8.248, 20.154], [4.155, 1.934, 16.274], [7.881, 0.852, 20.285], [0.779, 4.237, 23.924], [4.468, 3.053, 19.181], [4.281, 4.237, 23.924], [0.78, 9.486, 23.925], [9.532, 1.828, 21.915], [4.353, 0.669, 20.303], [4.98, 4.241, 14.906], [7.781, 9.485, 23.924], [5.71, 0.645, 16.164], [5.807, 6.856, 19.829], [4.38, 9.68, 18.748], [4.282, 9.485, 23.924], [2.499, 7.04, 19.782], [6.032, 9.803, 22.105], [6.029, 1.83, 21.915], [9.532, 9.802, 22.104], [7.476, 3.086, 17.236], [0.432, 7.09, 15.977], [9.397, 8.263, 16.466], [2.53, 8.335, 23.495], [4.278, 7.045, 23.862], [0.614, 5.786, 20.125], [9.532, 3.086, 23.497], [6.046, 5.606, 18.05], [4.281, 5.67, 22.394], [7.783, 4.236, 23.925], [7.783, 7.044, 23.865], [4.282, 1.796, 23.872], [9.599, 7.189, 19.711], [2.531, 4.554, 22.106], [0.726, 9.626, 16.721], [9.965, 4.01, 18.477], [9.532, 4.55, 22.102], [6.031, 3.085, 23.498], [9.532, 8.334, 23.496], [6.103, 8.329, 18.559], [0.781, 7.044, 23.869], [4.282, 0.423, 22.399], [2.525, 7.081, 21.911], [4.176, 5.768, 20.274], [0.782, 1.795, 23.87], [2.596, 0.51, 18.369], [8.73, 1.723, 16.341], [9.571, 2.165, 19.822], [2.533, 1.833, 21.916], [0.017, 1.524, 15.358], [7.947, 4.702, 18.327], [2.531, 3.087, 23.499], [0.688, 0.714, 20.269], [2.547, 8.463, 18.277], [2.758, 2.065, 19.672], [6.032, 4.553, 22.107], [6.032, 7.078, 21.913], [6.176, 1.914, 19.771], [7.783, 6.121, 20.196], [2.181, 5.5, 18.346], [1.096, 3.26, 20.134], [7.782, 0.42, 22.397], [0.781, 5.672, 22.395], [4.628, 9.394, 16.735], [2.016, 3.144, 17.886], [7.781, 1.794, 23.867], [0.783, 0.423, 22.398], [7.636, 7.762, 15.502], [7.783, 5.67, 22.395], [9.534, 7.078, 21.913], [6.031, 8.335, 23.495], [2.532, 9.806, 22.107], [1.945, 3.18, 14.713], [3.679, 3.39, 13.289], [9.456, 8.836, 18.508], [7.807, 9.626, 13.961], [2.274, 8.009, 16.03], [3.835, 6.534, 16.275], [2.733, 9.89, 14.793], [4.032, 4.29, 17.104], [2.0, 1.349, 16.044], [3.681, 1.28, 13.325], [9.809, 1.209, 18.088], [8.971, 6.452, 17.882], [5.833, 0.68, 18.222], [5.387, 10.012, 14.385], [9.594, 9.181, 14.59], [7.046, 1.652, 14.886], [6.948, 3.695, 14.114], [8.446, 4.555, 12.641], [0.833, 8.308, 20.094], [5.816, 7.468, 16.582], [8.997, 3.502, 15.069], [0.009, 3.27, 13.691]]}, "structure_after_r2SCAN": {"cell_angstrom": [10.5, 10.5, 29.0], "elements": "Si O Si O O O O O O Si O O O O Si Si O Si O Si O O O O Si O Si Si O O Si O O Si Si Si O O O Si O Si O O O Si Si Si Si O O O O O O O O O O O Si Si O O Si O O Si O O O O Hf O O O O O O O O O O O Hf Hf Hf O Hf O O O O O Hf Hf O O Hf O Hf O O O Hf O O O O Hf Hf O O Hf O O O O Hf Hf O O Hf Hf O O Hf O O Hf O O O Hf Hf O O O Hf O Hf O Hf O O Gd O Ce Ce O O Gd Ce O O O O O O O Gd O O Gd O Ce", "tags": "1110101011001010111000011000011000001001101011011110011011100010000111001111212221121112122211122121222212112221222121112112111221111221122122221111111111111111111111", "positions_angstrom": [[6.371, 9.72, 10.654], [10.397, 0.935, 9.979], [2.436, 9.074, 11.348], [9.895, 1.526, 6.003], [7.672, 3.164, 19.519], [2.95, 8.216, 5.281], [3.714, 9.154, 12.336], [3.954, 6.67, 8.706], [10.02, 1.436, 12.538], [0.043, 0.359, 11.487], [7.539, 0.433, 5.235], [5.524, 9.154, 5.206], [1.356, 7.896, 11.733], [8.316, 4.594, 7.647], [3.912, 10.271, 13.539], [4.426, 3.384, 8.529], [1.936, 4.455, 12.088], [7.276, 4.224, 8.879], [1.765, 2.816, 10.166], [0.412, 2.685, 6.546], [1.203, 8.597, 7.192], [1.874, 0.763, 8.171], [1.94, 2.366, 6.13], [7.755, 5.281, 10.05], [8.894, 5.238, 11.23], [10.326, 4.081, 5.981], [7.068, 9.426, 5.676], [8.041, 10.284, 8.276], [0.317, 2.795, 8.175], [5.472, 8.678, 9.804], [1.006, 4.19, 18.633], [9.375, 7.399, 7.227], [2.1, 6.208, 6.775], [9.219, 7.242, 5.609], [4.06, 9.236, 5.936], [2.875, 1.327, 6.981], [7.869, 10.295, 16.187], [3.12, 4.274, 8.201], [8.546, 5.795, 5.284], [5.927, 2.352, 10.782], [6.817, 9.038, 12.018], [1.636, 7.568, 6.003], [9.386, 6.775, 11.542], [5.764, 4.244, 8.176], [7.162, 2.84, 9.805], [1.319, 4.36, 10.584], [8.265, 1.59, 6.112], [4.17, 8.277, 8.957], [10.338, 7.988, 11.113], [4.556, 2.958, 10.094], [7.715, 10.026, 9.793], [0.289, 7.352, 5.076], [3.415, 0.221, 5.937], [10.195, 4.367, 10.746], [2.915, 8.843, 9.82], [9.588, 9.929, 7.94], [5.925, 3.008, 12.253], [5.76, 0.729, 10.84], [9.724, 9.431, 11.633], [7.849, 1.303, 7.69], [10.303, 8.498, 7.99], [2.657, 5.803, 8.25], [1.635, 5.605, 9.54], [7.112, 9.356, 7.308], [8.732, 4.411, 6.103], [4.313, 8.902, 7.487], [8.168, 8.371, 5.075], [1.012, 1.761, 9.172], [1.627, 10.467, 11.539], [10.492, 8.042, 9.512], [4.19, 2.051, 7.626], [7.878, 3.098, 5.61], [0.744, 9.673, 18.511], [4.163, 8.066, 19.879], [4.259, 1.846, 16.049], [7.836, 0.69, 20.029], [0.732, 4.051, 23.642], [4.419, 2.867, 18.987], [4.234, 4.052, 23.642], [0.733, 9.301, 23.642], [9.485, 1.642, 21.632], [4.289, 0.475, 20.044], [5.03, 4.274, 14.771], [7.734, 9.3, 23.641], [5.801, 0.534, 15.987], [5.765, 6.682, 19.56], [4.364, 9.518, 18.498], [4.235, 9.3, 23.642], [2.47, 6.884, 19.513], [5.984, 9.617, 21.822], [5.982, 1.644, 21.633], [9.485, 9.617, 21.821], [7.418, 2.999, 16.874], [0.377, 6.993, 15.743], [9.369, 8.197, 16.222], [2.483, 8.15, 23.213], [4.23, 6.86, 23.58], [0.555, 5.6, 19.854], [9.485, 2.9, 23.215], [6.007, 5.463, 17.788], [4.234, 5.485, 22.112], [7.736, 4.051, 23.643], [7.736, 6.858, 23.582], [4.235, 1.61, 23.589], [9.555, 7.022, 19.444], [2.484, 4.369, 21.824], [0.705, 9.506, 16.502], [9.904, 3.847, 18.228], [9.485, 4.364, 21.82], [5.984, 2.9, 23.216], [9.485, 8.149, 23.213], [6.068, 8.175, 18.32], [0.734, 6.858, 23.586], [4.235, 0.238, 22.116], [2.478, 6.896, 21.628], [4.136, 5.6, 19.996], [0.735, 1.61, 23.588], [2.576, 0.366, 18.104], [8.82, 1.637, 16.149], [9.514, 2.007, 19.586], [2.486, 1.648, 21.634], [0.089, 1.497, 15.173], [7.906, 4.557, 18.052], [2.484, 2.902, 23.217], [0.668, 0.542, 20.009], [2.529, 8.325, 18.027], [2.702, 1.893, 19.444], [5.985, 4.368, 21.824], [5.985, 6.893, 21.63], [6.12, 1.757, 19.547], [7.741, 5.93, 19.921], [2.134, 5.337, 18.107], [1.031, 3.091, 19.9], [7.735, 0.235, 22.115], [0.734, 5.487, 22.112], [4.663, 9.308, 16.488], [1.978, 2.968, 17.68], [7.734, 1.608, 23.584], [0.736, 0.237, 22.116], [7.637, 7.767, 15.218], [7.736, 5.484, 22.113], [9.487, 6.893, 21.63], [5.984, 8.15, 23.212], [2.485, 9.621, 21.825], [2.04, 3.228, 14.648], [3.742, 3.431, 13.133], [9.447, 8.685, 18.278], [7.882, 9.676, 13.75], [2.217, 7.927, 15.78], [3.767, 6.463, 16.01], [2.75, 9.894, 14.646], [3.998, 4.204, 16.878], [2.083, 1.282, 15.881], [3.625, 1.296, 13.155], [9.795, 1.075, 17.869], [8.905, 6.308, 17.629], [5.812, 0.522, 18.019], [5.402, 10.06, 14.186], [9.658, 9.15, 14.419], [7.239, 1.498, 14.625], [7.033, 3.639, 14.106], [8.497, 4.55, 12.626], [0.805, 8.111, 19.826], [5.808, 7.338, 16.297], [9.132, 3.516, 15.04], [0.089, 3.313, 13.626]]}, "run_times": ["melt and quench of 2 cells with the learned potential PET-MAD, 64 runs (166 atoms): 2,301 to 6,951 s each on 4 vCPUs (AMD EPYC, Intel Xeon).", "r²SCAN relaxation in VASP, 128 runs (166 atoms): 1,410 to 22,341 s each on 16 vCPUs (AMD EPYC, Intel Xeon).", "HSE06 single point in VASP, 4 runs (166 atoms): 1,555 to 2,785 s each on 16 vCPUs (AMD EPYC, Intel Xeon)."]}